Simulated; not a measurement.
{"title": "Dissociative adsorption, on Mo(110), with half a layer of O in threefold hollows (2×1): H₂O dissociates at a bond to H", "sort": "dissociative adsorption", "process": "Steps of this sort occur in chemical vapour and atomic layer deposition. These molecules and this surface are one of many combinations that were calculated for comparison, and need not be a working process.", "equation": "H₂O → OH* + H*", "notation": "A star marks what is bound to the surface.", "surface": "Mo(110), with half a layer of O in threefold hollows (2×1)", "molecules": ["H₂O, water"], "series": [{"series": "on several surfaces: H₂O dissociates at a bond to H", "what_changes": "the surface", "here": "Mo(110), with half a layer of O in threefold hollows (2×1)"}, {"series": "on Mo(110), with half a layer of O in threefold hollows (2×1): HY dissociates at a bond to H", "what_changes": "the molecule HY", "here": "H₂O"}], "method": {"slab": "The slab was cut from the bulk crystal, with 4 atomic layers. The lowest 2 are held at the bulk's places. The cell has r²SCAN+rVV10's own lattice constants. The pattern of O is borrowed from W(110). For this record DFT relaxed all but the 32 held atoms of the slab's 72 (Mo₆₄O₈), in a periodic cell of 10.89 by 10.89 Å at 109° (1.12 nm²) that is 22.5 Å high.", "dft": "Plane-wave PAW DFT in our DFT code, with a cutoff of 540 eV (around which the plane waves fade out), a 3×3 mesh of k-points centred on Γ, Gaussian smearing of 0.2 eV and a dipole correction. Each gas is one molecule in a box, at the same cutoff. Structures were converged on r²SCAN+rVV10's own forces, to 0.03 eV/Å unless a doubt says otherwise, by our optimiser, in which a learned potential only chooses the next point. Each energy is then a single point with a search for lower electronic states, magnetic ones included. The values in rev-vdW-DF2 and RPBE are such single points on r²SCAN+rVV10's structures, and not those methods' own minima or saddles. RPBE has no dispersion term, so can put a state that dispersion binds, as it does a large adsorbed molecule, far too high.", "search": "Paths were searched with the potential PET-MAD (PET-MAD-S 1.6, learned from r²SCAN without spin), with D3(BJ) added. From 8 choices of reacting atoms it relaxed 199 poses with the bonds half made, tried to climb from 32 of them to saddles, and drove the bonds from 20 other starts, and found 48 paths, repeats included. The choices were of these sorts: with the molecule's H brought to an O atom bonded to three Mo, and its O to a Mo atom bonded to ten Mo and one O; with the molecule's H brought to an O atom bonded to three Mo, and its O to a Mo atom bonded to ten Mo and two O; over one Mo atom; with the molecule's H brought to a Mo atom bonded to ten Mo and one O, and its O to a Mo atom bonded to ten Mo and one O; with the molecule's H brought to a Mo atom bonded to ten Mo and two O, and its O to a Mo atom bonded to ten Mo and one O; with the molecule's H brought to a Mo atom bonded to ten Mo and one O, and its O to a Mo atom bonded to ten Mo and two O. A second learned potential made 158 further searches for saddles and relaxed 200 poses of the adsorbed gas. 7 of the lowest paths were then tried in DFT. The record gives one that runs downhill from the gas if there is one, and otherwise the lowest, preferring those without side reactions. Each saddle has a negative curvature in DFT, and was followed down on both sides. A lower path, or another reaction altogether, may exist. Any barrier between the gas and the path's start wasn't searched for in DFT.", "zero_point_terms": "They are harmonic, from the vibrations of 7 atoms at and around the reacting bonds, with all the others held. Each is for r²SCAN+rVV10's own states, and needn't suit a method whose value is between others.", "warnings": "The optimiser's points go through the program's interface for dynamics, which can warn of a trajectory's energy whenever the search jumps to an unrelated structure. A real change of electronic state at a given structure shows against its single point, and is then listed as a doubt."}, "known_errors": ["This sort of step missed our check against measurements. Against 10 barriers from the gas to the dissociation of H₂, CH₄ and NH₃ on elemental metals, derived from experiments, r²SCAN+rVV10 was off by 0.34 eV on average (55% of their mean size), and too low in 9. Of 24 differences over 0.3 eV between those cases, r²SCAN+rVV10 had the right sign in 24, and was off by 0.26 eV (35%) on average. Most of the references are for a rigid face, where ours relaxes. That of H₂ on Ru is on the way in from the gas, where ours is a later saddle. No precursor was checked.", "In 97 random steps of this kind, searched with one potential, a second search with twice the tries found a path more than 0.1 eV lower, or one with no barrier, in 16, where barriers averaged 0.9 eV. Three slower ones hadn't ended, and neither search can find a mechanism that wasn't among its routes.", "On our structures, mostly of non-metals, VASP's single points repeated 133 of r²SCAN+rVV10's barriers to 0.008 eV on average (1% of their mean size), and 159 reaction energies to 0.012 eV (1%). A finer k-mesh moved such values by under 0.01 eV on average (under 1%), and by 0.17 eV at most.", "Energies are electronic ones, extrapolated to no smearing, with no zero-point, thermal or entropy terms and no spin–orbit coupling. They hold for this slab and coverage, and the slab's size wasn't varied for this case."], "reacting_bonds": {"site_and_mechanism": "with the molecule's H brought to an O atom bonded to three Mo, and its O to a Mo atom bonded to ten Mo and one O", "bonds_to_break": ["H74–O73"], "pairs_that_the_search_drew_together": ["H74–O65", "O73–Mo49"]}, "outcome": "One saddle was found on the path.", "values": [{"quantity": "barrier", "definition": "The energy of the saddle less that of the adsorbed complex. The path itself starts 0.12 eV above the latter, and no barrier between those two was calculated.", "eV": {"r²SCAN+rVV10": 0.32, "rev-vdW-DF2": 0.35, "RPBE": 0.53}, "agreement": "The slab's 2 methods with dispersion span 0.03 eV, or 9% of r²SCAN+rVV10's value.", "zero_point_term_to_add_eV": {"r²SCAN+rVV10": -0.12}}, {"quantity": "saddle's energy from the gas", "definition": "The energy of the saddle less that of the reactants apart. It's negative where the saddle lies below the gas's level.", "eV": {"r²SCAN+rVV10": -0.46, "rev-vdW-DF2": -0.32, "RPBE": 0.35}, "agreement": "The slab's 2 methods with dispersion agree on the sign, and span 0.14 eV, or 30% of r²SCAN+rVV10's value. RPBE, without dispersion, has the opposite sign to r²SCAN+rVV10.", "zero_point_term_to_add_eV": {"r²SCAN+rVV10": -0.03}}, {"quantity": "reverse barrier", "definition": "The energy of the saddle less that of the path's end.", "eV": {"r²SCAN+rVV10": 0.56, "rev-vdW-DF2": 0.49, "RPBE": 0.45}, "agreement": "The slab's 2 methods with dispersion span 0.07 eV, or 13% of r²SCAN+rVV10's value.", "zero_point_term_to_add_eV": {"r²SCAN+rVV10": -0.1}}, {"quantity": "adsorption energy", "definition": "The energy of the adsorbed complex less that of the reactants apart. It's negative where the gas binds, before it reacts. Only places near the reacting sites were searched.", "eV": {"r²SCAN+rVV10": -0.78, "rev-vdW-DF2": -0.66, "RPBE": -0.18}, "agreement": "The slab's 2 methods with dispersion agree on the sign, and span 0.12 eV, or 15% of r²SCAN+rVV10's value. RPBE, without dispersion, has the same sign as r²SCAN+rVV10.", "zero_point_term_to_add_eV": {"r²SCAN+rVV10": 0.09}}, {"quantity": "reaction energy", "definition": "The energy of the path's end less that of the reactants apart. It's negative where the step releases energy. The product is the minimum in which this path ends, and may not be the lowest.", "eV": {"r²SCAN+rVV10": -1.02, "rev-vdW-DF2": -0.81, "RPBE": -0.09}, "agreement": "The slab's 2 methods with dispersion agree on the sign, and span 0.21 eV, or 21% of r²SCAN+rVV10's value. RPBE, without dispersion, has the same sign as r²SCAN+rVV10.", "zero_point_term_to_add_eV": {"r²SCAN+rVV10": 0.08}}, {"quantity": "reaction energy to the lowest product found", "definition": "The same equation's energy, to the lowest product of a separate search over sites and conformers, which a learned potential proposed and DFT relaxed. No path to that product was calculated. This case's series take this value. Its route or site, before it relaxed: with the molecule's H brought to a Mo atom bonded to ten Mo and one O, and its O to a Mo atom bonded to ten Mo and two O. In it O73 is bonded to H75, Mo49, Mo50 and Mo61; H74 is bonded to Mo52, Mo64 and Mo49.", "eV": {"r²SCAN+rVV10": -1.78, "rev-vdW-DF2": -1.54, "RPBE": -0.8}, "agreement": "The slab's 2 methods with dispersion agree on the sign, and span 0.24 eV, or 13% of r²SCAN+rVV10's value. RPBE, without dispersion, has the same sign as r²SCAN+rVV10."}], "rate_constants": {"about": "log₁₀ of rates in s⁻¹ over one saddle at one site, by harmonic transition-state theory. Each takes its method's energies, and r²SCAN+rVV10's quantum vibrations of the atoms that the zero-point terms cover, with those under 50 cm⁻¹ raised to that. The spread is that of the methods with dispersion. It isn't the whole error, since tunnelling, other paths, anharmonic motion and the other atoms' entropy are left out. None is given where a barrier is too low for the theory, or from a molecule that the method binds by under 3kT. They haven't been checked against measurements, and aren't rates of growth or etching.", "tables": [{"of": "From the gas over the saddle. It's for a free site and an ideal gas at 1 Torr, and holds while adsorbed molecules mostly desorb again. None is given where they would mostly fill the site.", "rates": [{"celsius": 400, "log10_per_second": {"r²SCAN+rVV10": null, "rev-vdW-DF2": 4.7, "RPBE": -0.3}}]}, {"of": "From the adsorbed complex over the saddle. The molecule can desorb instead, so this doesn't rank gases by how readily they react.", "rates": [{"celsius": 100, "log10_per_second": {"r²SCAN+rVV10": 9.4, "rev-vdW-DF2": 9.0, "RPBE": null}, "spread_in_decades": 0.4}, {"celsius": 200, "log10_per_second": {"r²SCAN+rVV10": 9.9, "rev-vdW-DF2": 9.6, "RPBE": null}, "spread_in_decades": 0.3}, {"celsius": 300, "log10_per_second": {"r²SCAN+rVV10": 10.3, "rev-vdW-DF2": 10.1, "RPBE": null}, "spread_in_decades": 0.2}, {"celsius": 400, "log10_per_second": {"r²SCAN+rVV10": 10.6, "rev-vdW-DF2": 10.4, "RPBE": null}, "spread_in_decades": 0.2}]}, {"of": "Backwards from the path's end over the saddle.", "rates": [{"celsius": 100, "log10_per_second": {"r²SCAN+rVV10": 6.6, "rev-vdW-DF2": 7.5, "RPBE": 8.1}, "spread_in_decades": 0.9}, {"celsius": 200, "log10_per_second": {"r²SCAN+rVV10": 8.0, "rev-vdW-DF2": 8.6, "RPBE": 9.1}, "spread_in_decades": 0.6}, {"celsius": 300, "log10_per_second": {"r²SCAN+rVV10": 8.8, "rev-vdW-DF2": 9.4, "RPBE": 9.8}, "spread_in_decades": 0.6}, {"celsius": 400, "log10_per_second": {"r²SCAN+rVV10": 9.4, "rev-vdW-DF2": 9.9, "RPBE": 10.2}, "spread_in_decades": 0.5}]}]}, "states": {"about": "All of these are r²SCAN+rVV10's, unless a key names another method. An atom's number is its place in the cell, and a bonded neighbour is any atom within about 1.3 times the sum of the covalent radii, which at a saddle can be a mere contact. Energies count from the surface before the step, with any arriving gas far away. An imaginary wavenumber is from DFT's curvature along a direction that the optimiser's model gave, so its size is a lower limit. Stiff vibrations are the harmonic ones above 1300 cm⁻¹, of the atoms around the reacting bonds alone. Where a molecule has no bound empty level, its LUMO is a state of its box. A d band's centre is taken from 10 eV below the Fermi level to 5 eV above. The dipole is the whole cell's, and is positive where its positive end is on top.", "in_order": [{"state": "the surface before the step", "is": "a minimum", "bonded_neighbours_Å": {"Mo49": "O65 2.02, 10 Mo at 2.60 to 3.18", "O65": "Mo49 2.02, Mo54 2.04, Mo53 2.05"}, "bader_charges_e": {"Mo49": 0.37, "O65": -1.09}, "work_function_eV": 5.17, "d_band_centres_from_the_fermi_level_eV": {"Mo49": -0.53}, "dipole_e_Å": -0.25}, {"state": "the arriving gas", "is": "a molecule of H₂O", "lengths_Å": {"H74–O73": 0.96}, "stiff_vibrations_per_cm": [1642, 3811, 3913], "bonded_neighbours_Å": {"O73": "H74 0.96, H75 0.96", "H74": "O73 0.96"}, "bader_charges_e": {"O73": -1.13, "H74": 0.57}, "homo_lumo_gap_eV": {"r²SCAN+rVV10": 7.22}}, {"state": "the adsorbed complex", "is": "a minimum off the path, the lowest that was found with the gas whole, which may lie at another site", "energy_eV": -0.78, "lengths_Å": {"H74–O73": 0.97, "O73–Mo52": 2.31, "H74–Mo52": 2.66}, "stiff_vibrations_per_cm": [1556, 3636, 3793], "bonded_neighbours_Å": {"Mo52": "O68 2.11, O73 2.31, 10 Mo at 2.60 to 3.23", "O73": "H75 0.97, H74 0.97, Mo52 2.31", "H74": "O73 0.97"}, "bader_charges_e": {"Mo52": 0.51, "O73": -1.2, "H74": 0.63, "sum over the atoms from the gas": 0.05}, "work_function_eV": 4.53, "dipole_e_Å": 0.15, "other_bonds_since_the_reactants": "Mo52–O73 formed"}, {"state": "the path's start", "is": "a minimum", "energy_eV": -0.66, "lengths_Å": {"H74–O73": 0.97, "H74–O65": 2.08, "O73–Mo49": 2.51}, "other_bonds_since_the_reactants": "Mo50–O73 formed"}, {"state": "the saddle", "is": "a saddle", "energy_eV": -0.46, "lengths_Å": {"H74–O73": 1.18, "H74–O65": 1.23, "O73–Mo49": 2.28}, "imaginary_wavenumber_per_cm": 976, "stiff_vibrations_per_cm": [1687, 3783], "bonded_neighbours_Å": {"Mo49": "O65 2.23, O73 2.28, 10 Mo at 2.62 to 3.22", "O65": "H74 1.23, Mo53 2.06, Mo54 2.07, Mo49 2.23", "O73": "H75 0.96, H74 1.18, Mo49 2.28, Mo50 2.30", "H74": "O73 1.18, O65 1.23"}, "bader_charges_e": {"Mo49": 0.4, "O65": -1.19, "O73": -1.25, "H74": 0.65, "sum over the atoms from the gas": 0.02}, "work_function_eV": 4.64, "dipole_e_Å": 0.08, "other_bonds_since_the_reactants": "Mo50–O73 formed"}, {"state": "the path's end", "is": "a minimum", "energy_eV": -1.02, "lengths_Å": {"H74–O73": 2.91, "H74–O65": 0.96, "O73–Mo49": 2.11}, "stiff_vibrations_per_cm": [3726, 3774], "bonded_neighbours_Å": {"Mo49": "O73 2.11, O65 2.22, 10 Mo at 2.59 to 3.20", "O65": "H74 0.96, Mo53 2.10, Mo54 2.17, Mo49 2.22", "O73": "H75 0.97, Mo49 2.11, Mo61 2.22, Mo50 2.27", "H74": "O65 0.96"}, "bader_charges_e": {"Mo49": 0.47, "O65": -1.23, "O73": -1.23, "H74": 0.61, "sum over the atoms from the gas": -0.01}, "work_function_eV": 4.35, "dipole_e_Å": 0.26, "other_bonds_since_the_reactants": "Mo50–O73 and Mo61–O73 formed"}]}, "structures": {"about": "Positions in Å of the reacting groups and the atoms that hold them, with the vacuum along +z. The slab is periodic in its plane, so two bonded atoms may be printed a cell apart. The minima and saddles are r²SCAN+rVV10's.", "the path's start": "Mo49 3.52 5.19 12.69; Mo50 2.58 7.78 12.67; Mo53 6.38 5.11 12.69; Mo54 5.47 7.68 12.68; Mo61 0.88 5.08 12.63; O65 5.01 6.06 13.84; O73 2.68 6.42 14.71; H74 3.51 6.59 15.18; H75 1.94 6.33 15.32", "the saddle": "Mo49 3.50 5.15 12.66; Mo50 2.58 7.77 12.71; Mo53 6.39 5.11 12.71; Mo54 5.47 7.70 12.67; Mo61 0.88 5.08 12.63; O65 5.07 6.10 13.93; O73 2.87 6.34 14.49; H74 4.04 6.28 14.60; H75 2.28 6.14 15.23", "the path's end": "Mo49 3.53 5.13 12.67; Mo50 2.56 7.80 12.68; Mo53 6.40 5.10 12.68; Mo54 5.46 7.69 12.68; Mo61 0.89 5.12 12.69; O65 5.06 6.02 14.01; O73 2.31 6.06 14.11; H74 5.09 6.02 14.97; H75 2.32 5.96 15.07"}, "run_times": ["search for the step's paths with the learned potential PET-MAD and D3(BJ) (75 atoms): 963 s on 16 vCPUs (AMD EPYC).", "first guesses at the step's saddles with the learned potential PET-MAD and D3(BJ) (75 atoms): 192 s on 16 vCPUs (AMD EPYC).", "searches for saddles and their ends with a learned potential, and not DFT, 3 runs (75 atoms): 12 to 84 s each on one shared H100.", "turning groups about their bonds, with no energies: 2 s on 4 vCPUs (AMD EPYC).", "relaxations with a learned potential, and not DFT, 2 runs (75 atoms): 15 to 23 s each on one shared H100.", "checks of the proposed structures with the learned potential PET-MAD and D3(BJ), 2 runs (75 atoms): 14 to 87 s each on 8 vCPUs (AMD EPYC).", "r²SCAN+rVV10 relaxation in our DFT code, with the learned potential PET-MAD choosing the steps, 9 runs (72 to 75 atoms): 150 to 1,852 s each on 16 vCPUs (AMD EPYC, Intel Xeon, Intel Xeon 6975P-C).", "r²SCAN+rVV10 single point in our DFT code, with a search for lower electronic states, 12 runs (72 to 75 atoms): 500 to 2,126 s each on 16 vCPUs (AMD EPYC, AMD EPYC 9R45, Intel Xeon).", "r²SCAN+rVV10 relaxation of a molecule in our DFT code, with the learned potential PET-MAD choosing the steps (3 atoms): 12 s on 8 vCPUs (AMD EPYC).", "r²SCAN+rVV10 single point of a molecule in our DFT code, with a search for lower electronic states (3 atoms): 15 s on 8 vCPUs (AMD EPYC).", "r²SCAN+rVV10 search for saddles and their ends in our DFT code, with the learned potential PET-MAD choosing the steps (75 atoms): 2,538 s on 16 vCPUs (AMD EPYC).", "search for the lowest product with the learned potential PET-MAD and D3(BJ) (75 atoms): 254 s on 16 vCPUs (AMD EPYC).", "rev-vdW-DF2 single point in our DFT code, with a search for lower electronic states, 2 runs (72 to 75 atoms): 599 to 634 s each on 16 vCPUs (AMD EPYC, Intel Xeon).", "RPBE single point in our DFT code, with a search for lower electronic states, 2 runs (72 to 75 atoms): 362 to 1,149 s each on 16 vCPUs (Intel Xeon).", "rev-vdW-DF2 single point of a molecule in our DFT code, with a search for lower electronic states (3 atoms): 11 s on 8 vCPUs (AMD EPYC).", "RPBE single point of a molecule in our DFT code, with a search for lower electronic states (3 atoms): 6 s on 8 vCPUs (AMD EPYC).", "rev-vdW-DF2 single points on 3 structures in our DFT code, with a search for lower electronic states (75 atoms): 2,974 s on 16 vCPUs (Intel Xeon).", "RPBE single points on 3 structures in our DFT code, with a search for lower electronic states (75 atoms): 1,673 s on 16 vCPUs (Intel Xeon).", "r²SCAN+rVV10 force constants by finite differences in our DFT code, 4 runs (72 to 75 atoms): 2,180 to 4,327 s each on 16 vCPUs (Intel Xeon).", "r²SCAN+rVV10 force constants by finite differences in our DFT code (3 atoms): 35 s on 8 vCPUs (AMD EPYC)."]}